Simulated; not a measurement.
{"formula": "C5H8CuO5", "space_group": "P2_1/c", "property": "relaxed structure and formation energy", "method": {"name": "r²SCAN+rVV10", "program": "dft", "known_error": "On molecular and organic crystals with hydrogen in our tests, none with a Hubbard U, it put 14 formation energies 0.1 eV per atom below their measured enthalpies, and made volumes 5% too small, on average. Its competing phases and elements may have used any of our builds. Put on one zero, their energies agreed within 0.13 meV per atom in nine of ten, but about one magnetic run in fifty ended in another state."}, "notes": ["The hull is built from a list of measured and predicted phases of these elements, in the same method. Most of those were relaxed by a learned potential and then loosely by DFT, which in a few left the potential's cell as it was.", "In our tests the cohesive energies of 22 transition metals missed by 0.4 eV per atom on average, and a compound carries its elements' errors in proportion.", "The formation energy leaves out zero-point energy, which matters with so much hydrogen.", "An organic compound can lie far above the hull and still keep, since its bonds change only over high barriers.", "The groups are judged by their atoms' distances, and leave out bonds to metals.", "A label such as H1 counts that element's sites, in the structure's order.", "The formation energy is relative to fcc Cu, H₂ molecules, graphite and O₂ molecules.", "Our list of phases has no other structure of this formula, so none was compared.", "r²SCAN binds monovalent Cu in oxides too weakly against divalent Cu and the metal, by about 0.1 eV for each Cu atom in our test against measurement. So it makes Cu₂O unstable against CuO and Cu, though the real one is stable.", "Without a U, the gap in r²SCAN+rVV10 of a compound with moments on an open d shell can be several times too narrow.", "r²SCAN+rVV10 can choose the wrong magnetic order, or give one to a crystal that really has none."], "caution": "Some of these results are doubtful; see the notes after them.", "values": {"formation_energy_eV_per_atom": -0.652, "energy_above_hull_meV_per_atom": 131, "cohesive_energy_eV_per_atom": 4.63, "band_gap_eV": 1.81, "gap_is_direct": false, "least_direct_gap_eV": 1.82, "density_g_per_cm3": 2.16, "volume_Å3_per_atom": 8.55, "magnetic_order": "ferromagnetic", "kind_of_order_is_decided_in_this_method": false, "net_moment_μB_per_formula_unit": 1.0, "covalent_groups_of_non_metals_per_formula_unit": {"H2O": 1, "C5H6O4": 1}, "dimensions_of_bonding": 2, "is_polar": false, "nearest_neighbours_Å": {"H–O": 0.98, "H–C": 1.09, "C–O": 1.25, "C–C": 1.52, "Cu–O": 1.93}, "neighbours": {"Cu": "5 O (4 at 1.93 to 1.97 and 1 at 2.26 Å) [distorted CuO₅ square pyramid]", "H1 and H2": "1 O at 0.98 to 0.99 Å, facing 1 O at 1.66 to 1.74 Å (O–H···O 142 to 169°)", "H3, H4, H5, H6, H7 and H8": "1 C at 1.09 Å", "C1 and C2": "2 O at 1.25 to 1.27 Å (122 to 123° apart) and 1 C at 1.53 to 1.55 Å", "C3": "4 C at 1.52 to 1.55 Å", "C4 and C5": "3 H at 1.09 Å and 1 C at 1.52 to 1.54 Å", "O1, O4 and O5": "1 C at 1.26 to 1.27 Å and 1 Cu at 1.93 to 1.97 Å (C–O–Cu 124 to 125°)", "O2": "1 C at 1.25 Å and 1 Cu at 2.26 Å (C–O–Cu 128°)", "O3": "2 H at 0.98 and 0.99 Å (110° apart) and 1 Cu at 1.95 Å"}, "lowest_mixture_of_other_formulas": [{"formula": "H2O", "space_group": "R-3", "share_of_atoms": 0.632, "formation_energy_eV_per_atom": -1.067, "structure_is_from": "the Materials Project"}, {"formula": "C", "share_of_atoms": 0.237}, {"formula": "CO2", "space_group": "Pa-3", "share_of_atoms": 0.079, "formation_energy_eV_per_atom": -1.384, "structure_is_from": "the Materials Project"}, {"formula": "Cu", "share_of_atoms": 0.053}], "energy_above_that_mixture_meV_per_atom": 131}, "measured": ["Measured at 294 K: a = 8.770 Å, b = 8.549 Å, c = 9.331 Å and β = 105.42° (Guo and Wang, Acta Crystallographica C, 2010; COD 2017898). The relaxed volume is 3.7% smaller. In the measured cell, the relaxed fractional coordinates put every atom but H within 0.08 Å of its measured place, and every H within 0.23 Å. A measured place of H is often rough, above all where it was found with X-rays, which hardly see H and put it too near the atom that it is bonded to.", "Measured: volume 8.87 Å³/atom (294 K, diffraction)."], "structure": {"cell": {"a": 8.591, "b": 8.476, "c": 9.25, "beta": 105.35}, "sites": [["Cu", "4e", 0.1683, 0.1326, 0.3745], ["H", "4e", 0.1467, 0.5802, 0.0712], ["H", "4e", 0.1856, 0.0952, 0.6392], ["H", "4e", 0.192, 0.6382, 0.395], ["H", "4e", 0.3265, 0.732, 0.0183], ["H", "4e", 0.4003, 0.5924, 0.4589], ["H", "4e", 0.4133, 0.5136, 0.8592], ["H", "4e", 0.444, 0.7013, 0.787], ["H", "4e", 0.4709, 0.0322, 0.7723], ["C", "4e", 0.1267, 0.6272, 0.6742], ["C", "4e", 0.2451, 0.1187, 0.0938], ["C", "4e", 0.2719, 0.5581, 0.6261], ["C", "4e", 0.2982, 0.6447, 0.4904], ["C", "4e", 0.4235, 0.5766, 0.759], ["O", "4e", 0.0725, 0.5553, 0.7709], ["O", "4e", 0.0681, 0.7445, 0.1182], ["O", "4e", 0.2031, 0.0199, 0.5645], ["O", "4e", 0.2104, 0.2071, 0.1916], ["O", "4e", 0.2628, 0.1703, 0.9718]], "relaxed_in": "r²SCAN+rVV10", "before_relaxation": {"source": "a measured one from the Crystallography Open Database", "space_group": "P2_1/c", "cell": {"a": 8.77, "b": 8.549, "c": 9.331, "beta": 105.42}, "sites": [["Cu", "4e", 0.1613, 0.1367, 0.3748], ["H", "4e", 0.1468, 0.5616, 0.0658], ["H", "4e", 0.194, 0.0917, 0.627], ["H", "4e", 0.2046, 0.6298, 0.4139], ["H", "4e", 0.3134, 0.7489, 0.0195], ["H", "4e", 0.387, 0.5993, 0.4712], ["H", "4e", 0.4029, 0.519, 0.8482], ["H", "4e", 0.4387, 0.6814, 0.7862], ["H", "4e", 0.4917, 0.028, 0.7635], ["C", "4e", 0.1273, 0.6248, 0.6786], ["C", "4e", 0.2423, 0.1203, 0.0976], ["C", "4e", 0.2703, 0.5557, 0.6317], ["C", "4e", 0.2962, 0.642, 0.4965], ["C", "4e", 0.4191, 0.5726, 0.763], ["O", "4e", 0.0724, 0.5517, 0.7725], ["O", "4e", 0.0719, 0.7466, 0.1248], ["O", "4e", 0.198, 0.0221, 0.563], ["O", "4e", 0.2113, 0.2083, 0.1956], ["O", "4e", 0.2551, 0.1697, 0.9745]]}}, "notes_on_the_results": {"notes": ["DFT reaches this structure both by itself and after a learned potential has taken the relaxation's first steps. No distortion of lower symmetry was looked for, except any that an order of spins or orbitals brings, so the crystal may be unstable against one.", "The lowest orders that were compared lie within 1 meV per magnetic atom of each other, so in this method the crystal would order only below about 10 K, if at all, unless other pairs of spins couple more strongly.", "The strongest bonds, judged by their lengths, form layers, and the shortest contact between those is H–H at 2.24 Å. Between atoms other than H it is C–O at 3.23 Å.", "The relaxed crystal is itself among the listed phases, and the Materials Project or the COD lists a sample in its space group.", "The magnetic order is undecided, since the lowest states are too close to rank with confidence.", "The band gap is indirect, from the zone-boundary point k = (0.5, 0, 0) to a point near k = (0.49, 0.34, 0). At their nearest, the two edges' k-points lie 0.25 Å⁻¹ apart. Both edges of the gap belong to the minority spin. The least direct gap within one spin lies at a point near k = (0.5, 0.25, 0). Here k is in the reciprocal axes of the conventional cell."]}, "run_times": {"relaxation_and_ground_state": ["The learned potential PET-MAD, first guess at the structure, which DFT may not use (76 atoms): 60 s on 4 vCPUs (AMD EPYC).", "r²SCAN+rVV10 single point, 19 runs: from 7 s (76 atoms, 12 k-points, light settings) to 22 s (152 atoms, 9 k-points, spin-polarised, light settings) on 16 vCPUs (AMD EPYC), summing to 4.8 min.", "r²SCAN+rVV10 relaxation, 5 runs (76 atoms, spin-polarised): from 34 s (12 k-points, 9 steps) to 91 s (72 k-points, 2 steps) on 16 vCPUs (AMD EPYC), summing to 4.8 min.", "r²SCAN+rVV10 single point with band energies, 3 runs (76 atoms, 72 k-points, spin-polarised): from 45 s (bands at 17 k-points) to 61 s (bands at 49 k-points) on 16 vCPUs (AMD EPYC), summing to 2.7 min.", "Together these used 3.4 vCPU-hours."]}}